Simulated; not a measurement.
{"formula": "Ti3Pd3Au2", "space_group": "P4/mmm", "property": "magnetic ground state among collinear orders", "method": {"name": "r²SCAN", "program": "dft", "known_error": "On metals with no moment on V to Ni or in an f shell in our tests, it told rightly whether a magnet has a net moment or is an antiferromagnet in 4 of 7, gave moments to 7 of 18 that have no magnetic order, and made weak magnets' moments several times too large. Its competing phases and elements may have used any of our builds. Put on one zero, their energies agreed within 0.13 meV per atom in nine of ten, but about one magnetic run in fifty ended in another state."}, "notes": ["The moments are spins alone, and a site's is that within a sphere whose radius is about 0.4 of its atom's shortest bond.", "A label such as Ti1 counts that element's sites, in the structure's order.", "The values with spin–orbit coupling rest on a further run, with no atom moved and the spins started along c. All the others leave it out.", "r²SCAN can give a metal moments that are too large, or that the real one lacks, and can choose the wrong order."], "caution": "Some of these results are doubtful; see the notes after them.", "values": {"magnetic_order": "antiferromagnetic", "kind_of_order_is_decided_in_this_method": false, "net_moment_μB_per_formula_unit": 0.0, "site_moments_μB": {"Ti1": [0.44, -0.44]}, "with_spin_orbit": {"sizes_of_spin_moments_μB": {"Ti": {"from": 0.0, "to": 0.39}}}, "without_it_on_the_same_k_points": {"sizes_of_spin_moments_μB": {"Ti": {"from": 0.0, "to": 0.43}}}, "list_of_orders": [{"order": "parallel spins", "energy_meV_per_magnetic_atom": 0}, {"order": "the ground state's order (spins opposed in none of the Ti1–Ti1 pairs at 3.32 Å, none at 4.70 Å and all at 11.56 Å)", "energy_meV_per_magnetic_atom": 2.0}, {"order": "spins opposed in 1/4 of the Ti1–Ti1 pairs at 3.32 Å, half at 4.70 Å and none at 11.56 Å", "energy_meV_per_magnetic_atom": 14.8}, {"order": "spins opposed in half of the Ti1–Ti1 pairs at 3.32 Å, half at 4.70 Å and none at 11.56 Å (0.3 μB on Ti)", "energy_meV_per_magnetic_atom": 24}]}, "structure": {"cell": {"a": 3.326, "c": 11.543}, "sites": [["Ti", "1a", 0, 0, 0], ["Ti", "2h", 0.5, 0.5, 0.3674], ["Pd", "1b", 0, 0, 0.5], ["Pd", "2g", 0, 0, 0.2605], ["Au", "2h", 0.5, 0.5, 0.1248]], "relaxed_in": "r²SCAN", "starting_structure": "a calculated one, made by putting other elements into a structure from the Materials Project or the Crystallography Open Database and relaxing it with the learned potential PET-OMat"}, "ground_state": {"method": "r²SCAN", "program": "dft", "energy_above_hull_meV_per_atom": 40}, "notes_on_the_results": {"notes": ["By their coarse meshes of k-points, the list's energies can be several meV off.", "The magnetic order is undecided, since the lowest states are too close to rank with confidence. The values are for one of them. Spins are parallel out to 10.52 Å, and opposed in all of the Ti1–Ti1 pairs at 11.54 Å and in none at 11.99 Å. The spins form alternating (001) layers, 11.5 Å apart.", "This is the lowest state found from nine collinear starts. The list's distances and energies, per magnetic atom, are from rougher runs with fewer k-points, on the structure relaxed from parallel spins. With the two compared states relaxed and with the full k-points, this state lies 0.7 meV per magnetic atom below parallel spins. The list leaves out further states, from +26 up. The atoms that count as magnetic here are 1/3 of the Ti."]}}